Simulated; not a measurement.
{"formula": "TiNbPdAl", "space_group": "P4mm", "property": "magnetic ground state among collinear orders", "method": {"name": "r²SCAN", "program": "dft", "known_error": "On metals with no moment on V to Ni or in an f shell in our tests, it told rightly whether a magnet has a net moment or is an antiferromagnet in 4 of 7, gave moments to 7 of 18 that have no magnetic order, and made weak magnets' moments several times too large. Its competing phases and elements may have used any of our builds. Put on one zero, their energies agreed within 0.13 meV per atom in nine of ten, but about one magnetic run in fifty ended in another state."}, "notes": ["The moments are spins alone, and a site's is that within a sphere whose radius is about 0.4 of its atom's shortest bond."], "caution": "Some of these results are doubtful; see the notes after them.", "values": {"magnetic_order": "antiferromagnetic", "kind_of_order_is_decided_in_this_method": false, "net_moment_μB_per_formula_unit": 0.0, "site_moments_μB": {"Ti": [0.38, -0.38]}, "list_of_orders": [{"order": "parallel spins (0.6 μB on Ti)", "energy_meV_per_magnetic_atom": 0}, {"order": "spins opposed in none of the Ti–Ti pairs at 2.85 Å and all at 7.89 Å (0.6 μB on Ti)", "energy_meV_per_magnetic_atom": 0.1}, {"order": "spins opposed in 1/4 of the Ti–Ti pairs at 2.85 Å and all at 7.89 Å", "energy_meV_per_magnetic_atom": 7.2}, {"order": "spins opposed in 1/4 of the Ti–Ti pairs at 2.85 Å and none at 7.89 Å", "energy_meV_per_magnetic_atom": 7.8}, {"order": "the ground state's order (spins opposed in half of the Ti–Ti pairs at 2.85 Å and none at 7.89 Å)", "energy_meV_per_magnetic_atom": 8.5}]}, "structure": {"cell": {"a": 2.865, "c": 7.817}, "sites": [["Ti", "1a", 0, 0, 0], ["Nb", "1b", 0.5, 0.5, 0.2849], ["Pd", "1b", 0.5, 0.5, 0.7503], ["Al", "1a", 0, 0, 0.5417]], "relaxed_in": "r²SCAN", "starting_structure": "a calculated one from the Alexandria database"}, "ground_state": {"method": "r²SCAN", "program": "dft", "energy_above_hull_meV_per_atom": 60}, "notes_on_the_results": {"notes": ["By their coarse meshes of k-points, the list's energies can be several meV off.", "The magnetic order is undecided, since the lowest states are too close to rank with confidence. One of them has a net moment of 0.6 μB per formula unit, and the values are for another. Spins are opposed in half of the Ti–Ti pairs at 2.86 Å and in all at 4.05 Å. The spins form alternating (100) layers, 2.9 Å apart. DFT often gives a metal weak moments that the real one lacks, so this one's may not be real.", "This is the lowest state found from ten collinear starts. The list's distances and energies, per Ti, are from rougher runs with fewer k-points, on the structure relaxed from parallel spins. With the two compared states relaxed and with the full k-points, this state lies 2.0 meV per Ti below parallel spins. The list leaves out further states, from +8.1 up.", "In its magnetic order, a distortion strains the crystal by up to 0.6%, which is averaged out in the structure that is given."]}}